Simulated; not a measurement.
{"formula": "HoNiGa2", "space_group": "Cmcm", "property": "Bader charges", "method": {"name": "r²SCAN, with Bader's analysis of the density", "program": "our DFT code", "known_error": "In our tests on ten compounds of lanthanides with 4f in the core, our DFT code's charge on the lanthanide was 0.03 to 0.08 e higher than VASP's, and no other element's differed by more."}, "notes": ["A Bader charge is not an oxidation state: in a salt it's usually smaller, and in an alloy it also counts how the atoms share the space.", "Our own script averages the atoms' charges, and gives any maximum of the density on a bond between two like atoms of a non-metal or metalloid to those atoms.", "Electrons between the atoms, as in an electride, count as an atom's unless the density has a maximum there.", "The remaining notes are on the crystal's structure and ground state.", "Ho is calculated as trivalent, with its 4f electrons held in the core, so their moment and levels are left out. Its PAW file is pslibrary's, regenerated with an added f projector that was set by agreement with VASP."], "values": {"mean_charges_e": {"Ho": 1.53, "Ni": -0.84, "Ga": -0.34}, "mean_basin_volumes_Å3": {"Ho": 16.1, "Ni": 15.7, "Ga": 17.7}}, "structure": {"cell": {"a": 4.082, "b": 9.998, "c": 6.574}, "sites": [["Ho", "4c", 0, 0.0718, 0.25], ["Ni", "4c", 0, 0.7905, 0.25], ["Ga", "8f", 0, 0.3548, 0.0542]], "relaxed_in": "r²SCAN", "starting_structure": "a calculated one from the Materials Project"}, "ground_state": {"method": "r²SCAN", "program": "our DFT code", "energy_above_hull_meV_per_atom": 0, "magnetic_order_without_4f_moments": "none"}, "run_times": {"this_property": ["Our DFT code, r²SCAN single point with Bader charges (8 atoms, 750 k-points): 50 s on 4 vCPUs (AMD EPYC)."]}}